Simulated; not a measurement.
{"formula": "Sb2Se3", "space_group": "Pnma", "property": "the optical frequencies, with the atoms that move in each", "method": {"name": "lattice dynamics at Γ, starting from the crystal as relaxed in vdW-DF3-opt2", "program": "VASP 6.6.1", "run_in": "vdW-DF3-opt2", "as_run": ["VASP calculated the vibrations at Γ from displacements in vdW-DF3-opt2, for the relaxed crystal."], "in_general": "The harmonic frequencies at the zone centre of the primitive cell are calculated in the ground state's own method and magnetic order, for a metal or an insulator. They leave out the longitudinal shift, anharmonicity and the rest of the zone, so they can't show that a crystal is stable. Against 15 or more crystals' measurements, r²SCAN's and HSE06's highest frequency was typically 2 or 3% off, more if soft. Our DFT code gives the force constants, or VASP the forces on displaced atoms, from which our own scripts take them. The scripts impose the crystal's symmetry and the acoustic sum rule, and find the modes."}, "notes": ["VASP calculated the vibrations at Γ from displacements in vdW-DF3-opt2, for the relaxed crystal."], "caution": "Some of these results are doubtful; see the notes after them.", "values": {"lowest_optical_vibration_at_Γ_in_cm⁻¹": 18, "highest_vibration_at_Γ_without_the_longitudinal_shift_in_cm⁻¹": 211}, "structure": {"cell": {"a": 11.856, "b": 4.022, "c": 11.46}, "sites": [["Sb", "4c", 0.0222, 0.25, 0.1701], ["Sb", "4c", 0.351, 0.25, 0.9596], ["Se", "4c", 0.0552, 0.25, 0.6324], ["Se", "4c", 0.2144, 0.25, 0.3023], ["Se", "4c", 0.3711, 0.25, 0.5533]], "relaxed_in": "vdW-DF3-opt2", "starting_structure": "a measured one from the Crystallography Open Database"}, "notes_on_the_results": {"notes": ["Optical vibrations at Γ in cm⁻¹, each with the element that has the largest share of its kinetic energy: 18 (55% Sb), 28 (66% Sb), 39 (71% Sb), 41 (57% Sb), 43 (78% Sb), 44 (86% Sb), 46 (83% Sb), 52 (54% Sb), 52 (78% Sb), 53 (77% Sb), 55 (73% Sb), 56 (76% Sb), 57 (55% Sb), 59 (64% Sb), 60 (55% Se), 61 (53% Se), 72 (53% Sb), 75 (54% Sb), 81 (57% Sb), 84 (58% Se), 89 (54% Se), 90 (69% Se), 91 (63% Se), 95 (64% Se), 96 (55% Se), 104 (74% Se), 105 (95% Se), 109 (95% Se), 110 (59% Se), 115 (92% Se), 116 (92% Se), 122 (95% Se), 123 (96% Se), 126 (89% Se), 126 (82% Se), 128 (90% Se), 128 (86% Se), 137 (74% Se), 140 (74% Se), 140 (79% Se), 141 (82% Se), 147 (91% Se), 152 (91% Se), 162 (75% Se), 165 (72% Se), 170 (76% Se), 170 (76% Se), 172 (50% Se), 174 (56% Se), 177 (68% Se), 186 (60% Se), 190 (61% Se), 193 (63% Se), 197 (58% Se), 197 (56% Se), 205 (54% Se), 211 (58% Se). In a polar crystal these are the transverse frequencies.", "The lowest frequency is too near zero to tell whether the crystal would distort, since for such a vibration a real one under 20 cm⁻¹ can't be told from an imaginary one.", "Each element's frequency in cm⁻¹, if one of its atoms moved in every primitive cell, all in step, with the other atoms held, as a root mean square over sites and directions: Sb 107 and Se 128. The root mean square of all the frequencies at Γ, with the three acoustic ones as zero, is 120 cm⁻¹."], "on_the_method": {"caveats": ["The lowest frequency is too near zero to tell whether the crystal would distort, since for such a vibration a real one under 20 cm⁻¹ can't be told from an imaginary one."]}}, "run_times": {"this_calculation": ["VASP, vdW-DF3-opt2 forces in one displaced cell for Γ phonons, 20 runs (20 atoms, 84 k-points): 5.7 to 20 min each on 16 vCPUs, summing to 3.2 h."]}}